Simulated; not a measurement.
{"formula": "MoMnPt2", "space_group": "P4/mmm", "property": "magnetic ground state among collinear orders", "method": {"name": "r²SCAN", "program": "dft", "known_error": "On metals of V to Ni other than oxides and halides in our tests, it told rightly whether a magnet has a net moment or is an antiferromagnet in 82 of 96, made strong magnets' net moments 14% too large on average, and gave moments to 13 of 22 that have no magnetic order. Its competing phases and elements may have used any of our builds. Put on one zero, their energies agreed within 0.13 meV per atom in nine of ten, but about one magnetic run in fifty ended in another state."}, "notes": ["The moments are spins alone, and a site's is that within a sphere whose radius is about 0.4 of its atom's shortest bond.", "The values with spin–orbit coupling rest on a further run, with no atom moved and the spins started along c. All the others leave it out.", "Plain r²SCAN's moments in the antiferromagnetic metals that we tested were about right where the measured ones are large, but 1 to 2 μB too high where those are about 2 μB or less. Plain r²SCAN also gives moments, small or large, to many metals that have no magnetic order."], "caution": "Some of these results are doubtful; see the notes after them.", "structure": {"cell": {"a": 2.765, "c": 7.82}, "sites": [["Mo", "1a", 0, 0, 0], ["Mn", "1b", 0, 0, 0.5], ["Pt", "2h", 0.5, 0.5, 0.2537]], "relaxed_in": "r²SCAN", "starting_structure": "a calculated one from the Alexandria database"}, "values": {"magnetic_order": "antiferromagnetic", "kind_of_order_is_decided_in_this_method": true, "net_moment_μB_per_formula_unit": 0.0, "site_moments_μB": {"Mo": [0.88, -0.88], "Mn": [4.01, -4.01]}, "with_spin_orbit": {"sizes_of_spin_moments_μB": {"Mo": 0.9, "Mn": 4.0}}, "without_it_on_the_same_k_points": {"sizes_of_spin_moments_μB": {"Mo": 0.92, "Mn": 4.02}}, "list_of_orders": [{"order": "the ground state's order (spins opposed in all of the Mn–Mn pairs at 2.77 Å and none at 7.81 Å)", "energy_meV_per_magnetic_atom": -149}, {"order": "spins opposed in all of the Mn–Mn pairs at 2.77 Å and half at 7.81 Å", "energy_meV_per_magnetic_atom": -129}, {"order": "spins opposed in all of the Mn–Mn pairs at 2.77 Å and all at 7.81 Å", "energy_meV_per_magnetic_atom": -123}, {"order": "spins opposed in 3/4 of the Mn–Mn pairs at 2.77 Å and all at 7.81 Å", "energy_meV_per_magnetic_atom": -43}, {"order": "parallel spins", "energy_meV_per_magnetic_atom": 0}]}, "ground_state": {"method": "r²SCAN", "program": "dft", "energy_above_hull_meV_per_atom": 40}, "notes_on_the_results": {"notes": ["By their coarse meshes of k-points, the list's energies can be several meV off.", "Spins are opposed in all of the Mn–Mn pairs at 2.76 Å and in none at 3.91 Å. The spins form alternating (110) layers, 2.0 Å apart.", "This is the lowest state found from ten collinear starts. The list's distances and energies, per Mn, are from rougher runs with fewer k-points, on the structure relaxed from parallel spins. With the two compared states relaxed and with the full k-points, this state lies 153 meV per Mn below parallel spins. The list leaves out further states, from −15.1 up."]}}